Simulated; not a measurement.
{"formula": "Ta4Pt5Zn", "space_group": "P4/mmm", "property": "electric field gradients and quadrupole couplings", "method": {"name": "r²SCAN", "program": "dft", "known_error": "These runs use's own PAW data, which differ from the ground state's."}, "notes": ["The gradients are for atoms at rest. Vzz is the tensor's principal value of largest size. A coupling is the size of eQVzz/h, for the isotope's tabulated quadrupole moment Q (Stone, IAEA, INDC(NDS)-0833, 2021). A site's number counts its element's sites in the structure's order.", "Spin–orbit coupling is left out, which can move the gradients at and beside Ta and Pt. In our tests it moved some heavy elements' by next to nothing, and Bi's in Bi₂Se₃ by over half."], "caution": "Some of these results are doubtful; see the notes after them.", "structure": {"cell": {"a": 2.816, "c": 19.848}, "sites": [["Ta", "2g", 0, 0, 0.1029], ["Ta", "2g", 0, 0, 0.3088], ["Pt", "1c", 0.5, 0.5, 0], ["Pt", "2h", 0.5, 0.5, 0.2062], ["Pt", "2h", 0.5, 0.5, 0.4083], ["Zn", "1b", 0, 0, 0.5]], "relaxed_in": "r²SCAN", "starting_structure": "a calculated one from the Alexandria database"}, "values": {"sites": {"Ta1": {"Vzz_1e21_V_per_m2": 6.04, "asymmetry": 0.0, "isotope": "181Ta", "quadrupole_coupling_size_MHz": 463, "highest_NQR_line_MHz": 99.2}, "Ta2": {"Vzz_1e21_V_per_m2": 3.46, "asymmetry": 0.0, "isotope": "181Ta", "quadrupole_coupling_size_MHz": 265, "highest_NQR_line_MHz": 56.8}, "Pt1": {"Vzz_1e21_V_per_m2": -19.8, "asymmetry": 0.0, "Vzz_axis": "along c"}, "Pt2": {"Vzz_1e21_V_per_m2": -20.1, "asymmetry": 0.0, "Vzz_axis": "along c"}, "Pt3": {"Vzz_1e21_V_per_m2": 5.79, "asymmetry": 0.0, "Vzz_axis": "along c"}, "Zn": {"Vzz_1e21_V_per_m2": -0.03}}}, "ground_state": {"method": "r²SCAN", "program": "dft", "energy_above_hull_meV_per_atom": 0, "magnetic_order": "none"}, "notes_on_the_results": {"notes": ["By Löwdin's projections in the DFT code, Pt1's d orbitals hold 8.82 electrons, and dxy + dx²−y² − (dxz + dyz)/2 − dz² is +0.04, with z along the axis of Vzz; Pt2's d orbitals hold 8.82 electrons, and dxy + dx²−y² − (dxz + dyz)/2 − dz² is +0.03, with z along the axis of Vzz; Pt3's d orbitals hold 9.04 electrons, and dxy + dx²−y² − (dxz + dyz)/2 − dz² is −0.02, with z along the axis of Vzz. These counts move charge from anions to cations, so they compare only between sites with like neighbours, and to about 0.03 electron. A positive imbalance makes Vzz more positive, but uneven p orbitals, which aren't counted, often outweigh it.", "The gradient at Pt1, Pt2 and Pt3 is what is left of large parts that cancel.", "At Ta1, Ta2 and Zn, a coarser mesh of k-points may change the gradient by up to a quarter, or by 0.04 × 10²¹ V/m² where it is small.", "We haven't compared a gradient at Pt1, Pt2 and Pt3 with measurement, so the known error doesn't cover it.", "At Zn the asymmetry comes out as 0.00, and 67Zn's coupling and highest NQR line as 0.078 and 0.023 MHz. Only Vzz is given as a value, and it shows only that the gradient is near zero, since in a metal so small a one may be mostly the k-mesh's noise."]}, "run_times": {"this_property": ["r²SCAN single point with electric field gradients (10 atoms, 2,646 k-points): 3.5 min on 4 vCPUs (Intel Xeon).", "r²SCAN single point with electric field gradients on a coarser k-mesh as a check (10 atoms, 1,156 k-points): 70 s on 4 vCPUs (Intel Xeon).", "r²SCAN single point (10 atoms, 676 k-points): 33 s on 4 vCPUs (AMD EPYC).", "Together these used 21 vCPU-minutes."]}}